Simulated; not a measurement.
{"formula": "Mn3Sn(PO4)6", "space_group": "P1", "property": "orbital make-up of the electronic states", "method": {"name": "r²SCAN+U (U = 1.7 eV on Mn), with Löwdin's projections of the states", "program": "our DFT code", "known_error": "In our tests on eleven compounds of Cr to Ni, VASP's U, which acts on other orbitals than our DFT code's, gave the d states 1 to 9 points more of the valence edge, in one made the lowest empty state another band's, and moved the d states' centre up by up to 0.4 eV and the anion's p down by up to 0.6 in the five where those were compared, while another choice of orbitals often changes a share by 10 to 60% of itself."}, "notes": ["Our DFT code projects the states on free atoms' orbitals, made orthogonal by Löwdin's method, and our own script averages over energy, so counts and shares are approximate.", "A shell's centre is the mean energy of the middle 80% of its filled states, over all its element's atoms, and its marks are the means around their 10% and 90% points. Its count includes its share of the bonds, so a formally empty shell has one too.", "What a shell has below the lowest energy that is counted, as in the 2s bands of N, O and F, is left out, so its count can be short.", "Energies are from the valence-band top, and states are counted down to −12 eV, or −17 for Sn 5s. A shell may have gaps between its marks, so its centre is a mean and needn't be a level. Weight in a distant band can pull a mark far out, and the centre too.", "The U lowers the filled states of the shell that it acts on and raises the empty ones, so these figures depend on its size.", "The shares of the highest filled and the lowest empty state are means over any states that are degenerate with them. Those within 0.3 eV can differ, since a flatter band nearby can outweigh that state.", "The rest of the states lies in shells that aren't named, such as most elements' outer s, or in no orbital, as between the atoms. Most metals' empty p shells aren't projected on, so their neighbours' counts and shares take in part of that weight.", "These states are calculated without spin–orbit coupling, which would split Sn 5p.", "The remaining notes are on the crystal's structure and ground state.", "In our tests on oxides, the gap in r²SCAN with a U missed measured ones by 0.5 eV on average, and was about as often too wide as too narrow.", "r²SCAN+U can choose the wrong magnetic order, or give one to a crystal that really has none."], "caution": "The crystal's structure or ground state is in some doubt; see the notes after the results.", "structure": {"cell": {"a": 8.186, "b": 8.209, "c": 8.637, "alpha": 61.69, "beta": 89.78, "gamma": 60.17}, "sites": [["Mn", "1a", 0, 0, 0], ["Mn", "1a", 0.2104, 0.5771, 0.6297], ["Mn", "1a", 0.7126, 0.5916, 0.1074], ["Sn", "1a", 0.4989, 0.0181, 0.4696], ["P", "1a", 0.0954, 0.0884, 0.2974], ["P", "1a", 0.3174, 0.086, 0.8084], ["P", "1a", 0.3973, 0.5181, 0.3007], ["P", "1a", 0.6013, 0.5031, 0.8111], ["P", "1a", 0.8303, 0.7826, 0.3029], ["P", "1a", 0.8965, 0.7923, 0.8056], ["O", "1a", 0.1029, 0.6683, 0.7877], ["O", "1a", 0.1143, 0.0637, 0.1301], ["O", "1a", 0.153, 0.8699, 0.4726], ["O", "1a", 0.1675, 0.0215, 0.8473], ["O", "1a", 0.2028, 0.6994, 0.1389], ["O", "1a", 0.2309, 0.159, 0.3113], ["O", "1a", 0.2428, 0.3028, 0.7987], ["O", "1a", 0.3436, 0.1123, 0.6269], ["O", "1a", 0.3598, 0.4884, 0.4823], ["O", "1a", 0.4576, 0.4433, 0.7906], ["O", "1a", 0.4734, 0.3078, 0.3015], ["O", "1a", 0.5145, 0.9014, 0.9676], ["O", "1a", 0.5445, 0.5865, 0.2649], ["O", "1a", 0.5571, 0.7098, 0.635], ["O", "1a", 0.5862, 0.5348, 0.9747], ["O", "1a", 0.621, 0.9047, 0.3116], ["O", "1a", 0.7434, 0.9385, 0.6187], ["O", "1a", 0.8132, 0.312, 0.8502], ["O", "1a", 0.8517, 0.9686, 0.1577], ["O", "1a", 0.8601, 0.6175, 0.2503], ["O", "1a", 0.8662, 0.6127, 0.9488], ["O", "1a", 0.8772, 0.9498, 0.8627], ["O", "1a", 0.881, 0.2727, 0.2607], ["O", "1a", 0.9814, 0.6493, 0.4914]], "relaxed_in": "r²SCAN+U (U = 1.7 eV on Mn)", "starting_structure": "a calculated one from the Alexandria database"}, "values": {"filled_shells": {"Mn 3d": {"electrons_per_atom": 4.7, "centre_eV": -4.11, "lower_mark_eV": -6.6, "upper_mark_eV": -1.1}, "Sn 5s": {"electrons_per_atom": 0.6, "centre_eV": -8.56, "lower_mark_eV": -9.5, "upper_mark_eV": -4.5}, "Sn 5p": {"electrons_per_atom": 0.9, "centre_eV": -5.84, "lower_mark_eV": -8.4, "upper_mark_eV": -2.3}, "P 3p": {"electrons_per_atom": 1.0, "centre_eV": -5.0, "lower_mark_eV": -6.6, "upper_mark_eV": -2.1}, "O 2p": {"electrons_per_atom": 5.0, "centre_eV": -2.8, "lower_mark_eV": -6.7, "upper_mark_eV": -0.4}}, "shares_within_0.3_eV_of_the_valence_band_top_percent": {"O 2p": 96, "Mn 3d": 3, "the rest": 2}, "shares_within_0.3_eV_of_the_conduction_band_bottom_percent": {"O 2p": 98, "Mn 3d": 1, "the rest": 1}, "shares_of_the_highest_filled_state_percent": {"O 2p": 97, "Mn 3d": 1, "the rest": 1}, "shares_of_the_lowest_empty_state_percent": {"O 2p": 97, "Mn 3d": 1, "the rest": 1}}, "ground_state": {"method": "r²SCAN+U", "program": "our DFT code", "energy_above_hull_meV_per_atom": 87, "magnetic_order": "antiferromagnetic", "kind_of_order_is_decided_in_this_method": false}, "notes_on_the_results": {"notes": ["The remaining notes are on the crystal's structure and ground state.", "The crystal's relaxation began in space group R3 with 34 atoms in the primitive cell, and didn't keep that symmetry.", "The magnetic order is undecided, since the lowest states are too close to rank with confidence.", "Against the structure on which the magnetic orders were first compared, the lowest one's relaxation shifts atoms by up to 0.20 Å.", "The magnetic order is in doubt, since the runs that ranked the orders may have filled the orbitals differently.", "The electrons with a U may settle in several states, and this is the lowest that a search found in this cell.", "The ground state's band edges weren't searched for again with spin–orbit coupling, so its gap with that may be too wide."]}, "run_times": {"this_property": ["Our DFT code, r²SCAN+U single point with density of states (68 atoms, 48 k-points, 320-point k-mesh for the density of states, spin-polarised): 32 min on 16 vCPUs (AMD EPYC)."]}}